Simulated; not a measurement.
{"title": "The residual resistivity of CaSi2 (space group R-3m) with vacancies on sites of Si, 6.1 for each 100 of all its sites, which is 9% of its Si sites", "composition, at.%": {"Ca": 35.5, "Si": 64.5}, "the perfect crystal": "CaSi2 (space group R-3m), R-3m (166)", "series": ["The residual resistivity of CaSi2 (space group R-3m) with vacancies on sites of Si", "The residual resistivity of CaSi2 (space group R-3m) with defects, about 6 for each 100 of all the crystal's sites", "The residual resistivity of silicides with vacancies on sites of Si, about 6 for each 100 of all the crystal's sites"], "method": "The Kubo–Greenwood formula, summed by our own script on the levels and velocities of plane-wave PAW DFT in VASP 6.6.1, in r²SCAN, PBEsol and LDA, all on structures that PBEsol relaxed at 400 eV on 2×2×2 k-points. Each method has one self-consistent run on each cell, on 8 other inequivalent k-points, at 400 eV, with a Gaussian smearing of 0.1 eV and the PBE PAW datasets Si and Ca_sv. The runs have no spin, and no moments were tried. A periodic cell conducts perfectly by itself, so each one's conductivity, as a mean over directions, was summed with an added scattering rate η of 0.1 to 0.5 eV (a Lorentzian's half width), and fitted to 1/(ρ + aη) + cη. The result is the cells' mean ρ, and the extrapolation is our own. The atoms are at rest, so it leaves out phonons, as well as grain boundaries, surfaces, spin–orbit coupling and localisation beyond the cell.", "structures found by": "Three supercells of different shapes each had 66 Ca and 132 Si sites. In each, 12 random Si atoms were taken out. Each cell was shaken and relaxed on the learned potential PET-MAD, and PBEsol then relaxed its atoms and its cell. The disorder is frozen in, and wasn't annealed. We didn't calculate whether the crystal would hold so much, or would hold it in this form, so a real film may instead have other defects, clusters or a second phase.", "our tests": "We compared about 680 of our results with about 3 defects for each 100 sites, in PBEsol, with the dilute limit by another method and program, which they needn't match exactly. In hosts with ample carriers, about 530 defects with no spin gave a median of 0.99 times that limit, with four fifths between 0.78 and 1.22 times, and all between 0.3 and 2.5. Another 70 weak scatterers, whose limit is under 5 µΩ·cm, gave 0.8 to 2.3 times, and 34 that were run with spin 0.2 to 1.9. In semimetals and other hosts with few carriers, 46 gave 0.1 to 3.3 times. That leaves out the cases that we call unresolved and ten whose guests lay in another place, and no larger amount was compared. The functionals share these errors, so their spread is no bound on them.", "lab check": "This method narrowly passed its lab check on crystals. r²SCAN (or PBEsol, for three with moments) was off by a factor of 1.32 on average, where our limit for passing is 1.35, against the measured residual resistivities of 21 crystals with 2 to 26% of vacancies or solutes. It gave 0.6 to 1.3 times the measured value, but 3.5 times for one nitride whose perfect crystal is unstable. It put in the right order all ten pairs that differ only in amount, and whose measured values differ by over 20%. None had interstitials or exchanged atoms, and none was of NiAl, TiN, Ru, Mo, Rh or Ir.", "doubts": ["Some of these results are doubtful; see the notes after them."], "results": {"r²SCAN": {"the residual resistivity, in µΩ·cm": 458, "the same from each cell alone, µΩ·cm": [660, 261, 454], "the same from η of 0.2 to 0.6 eV, µΩ·cm": 474, "the same for the perfect crystal, which should give zero, µΩ·cm": 0.5, "states at the Fermi level, per eV and atom": 0.27, "the perfect crystal's states there": 0.15}, "PBEsol": {"the residual resistivity, in µΩ·cm": 294, "the same from each cell alone, µΩ·cm": [403, 178, 302], "the same from η of 0.2 to 0.6 eV, µΩ·cm": 317, "the same for the perfect crystal, which should give zero, µΩ·cm": 0.7, "states at the Fermi level, per eV and atom": 0.33, "the perfect crystal's states there": 0.19}, "LDA": {"the residual resistivity, in µΩ·cm": 304, "the same from each cell alone, µΩ·cm": [416, 187, 308], "the same from η of 0.2 to 0.6 eV, µΩ·cm": 327, "the same for the perfect crystal, which should give zero, µΩ·cm": 0.8, "states at the Fermi level, per eV and atom": 0.33, "the perfect crystal's states there": 0.18}}, "the methods' range, as % of their mean": 47, "the resistivity over the number of defects for each 100 of all the sites, µΩ·cm": {"r²SCAN": 76, "PBEsol": 49, "LDA": 50}, "each element's rough share of the states at the Fermi level within the atoms' spheres, in r²SCAN, %": {"Ca": 36, "Si": 64}, "the relaxed cells, in PBEsol": {"density, g/cm³": 2.42, "the perfect crystal's density, g/cm³": 2.5, "swelling over the perfect crystal with as many sites, % by volume (unsure by 0.5 points or more)": -2.2, "the largest principal strain of any cell against the perfect crystal, at equal volumes, % (unsure by up to 2 points)": 2.1, "rms move of the atoms from their sites, Å": 0.27, "shortest and typical distance from an atom of the first element to the nearest of the second, Å": {"Ca–Ca": [3.59, 3.78], "Ca–Si": [2.85, 2.95], "Si–Si": [2.31, 2.37]}}, "the first cell": {"vectors, Å": [[7.787, -8.93, 9.707], [9.649, -7.887, -9.707], [11.475, 13.299, 0.072]], "atoms, Å": [["Si", 2.06, 1.08, -0.31], ["Si", 9.73, -7.86, 0.44], ["Si", 9.7, -7.98, -4.38], ["Si", 11.59, -6.84, -5.37], ["Si", 9.68, -5.66, -0.38], ["Si", 17.34, -14.8, 0.06], ["Si", 7.79, -6.71, 5.37], ["Si", 9.66, -5.52, 4.42], ["Si", 7.81, -2.29, -0.37], ["Si", 15.43, -11.33, 0.33], ["Si", 5.86, -3.37, 5.38], ["Si", 7.75, -2.21, 4.42], ["Si", 5.75, 1.08, -0.41], ["Si", 13.65, -7.83, 0.66], ["Si", 13.54, -7.92, -4.4], ["Si", 15.45, -6.77, -5.31], ["Si", 17.44, -12.43, -0.21], ["Si", 7.78, -4.5, 0.4], ["Si", 7.79, -4.68, -4.48], ["Si", 9.7, -3.55, -5.36], ["Si", 15.45, -9.04, -0.3], ["Si", 5.9, -1.15, 0.36], ["Si", 14.74, -10.12, 4.94], ["Si", 13.52, -5.67, -0.31], ["Si", 3.91, 2.44, 0.15], ["Si", 11.63, -6.36, 5.43], ["Si", 13.67, -5.52, 4.53], ["Si", 11.64, -2.29, -0.29], ["Si", 19.5, -11.35, 0.15], ["Si", 9.67, -3.31, 5.38], ["Si", 11.6, -2.19, 4.45], ["Si", 9.7, 1.17, -0.31], ["Si", 17.21, -7.87, 0.73], ["Si", 17.37, -7.88, -4.34], ["Si", 9.65, 1.13, 4.44], ["Si", 7.65, 4.49, -0.29], ["Si", 15.44, -4.57, 0.5], ["Si", 15.44, -4.54, -4.35], ["Si", 17.34, -3.39, -5.3], ["Si", 11.58, -4.55, 0.44], ["Si", 11.62, -4.63, -4.4], ["Si", 13.5, -3.46, -5.33], ["Si", 19.17, -9.02, -0.16], ["Si", 9.7, -1.11, 0.37], ["Si", 9.46, -1.35, -4.37], ["Si", 11.38, -0.11, -5.37], ["Si", 17.36, -5.7, -0.23], ["Si", 7.69, 2.2, 0.33], ["Si", 15.41, -2.3, -0.19], ["Si", 5.48, 5.43, 0.14], ["Si", 13.54, -3.28, 5.35], ["Si", 15.48, -2.18, 4.42], ["Si", 21.24, -7.98, 0.33], ["Si", 11.59, 0.03, 5.42], ["Si", 13.51, 1.13, 4.45], ["Si", 11.51, 4.38, -0.27], ["Si", 19.26, -4.35, 0.19], ["Si", 19.26, -4.52, -4.35], ["Si", 11.54, 4.47, 4.45], ["Si", 9.57, 7.8, -0.28], ["Si", 17.53, -1.26, 0.1], ["Si", 17.32, -1.1, -4.47], ["Si", 23.27, -9.05, -0.21], ["Si", 13.51, -0.94, 0.18], ["Si", 13.34, -1.24, -4.39], ["Si", 15.27, -0.11, -5.3], ["Si", 21.15, -5.71, -0.19], ["Si", 11.85, 2.05, 0.14], ["Si", 11.24, 2.13, -4.47], ["Si", 13.27, 3.24, -5.29], ["Si", 9.61, 5.57, 0.45], ["Si", 17.35, -3.37, 5.31], ["Si", 19.28, -2.28, 4.4], ["Si", 17.22, 1.07, -0.24], ["Si", 17.4, 1.11, -9.09], ["Si", 15.44, 0.03, 5.37], ["Si", 17.38, 1.11, 4.42], ["Si", 15.4, 4.37, -0.29], ["Si", 23.17, -4.62, 0.2], ["Si", 13.45, 3.33, 5.42], ["Si", 15.39, 4.41, 4.45], ["Si", 13.37, 7.82, -0.28], ["Si", 21.06, -1.15, -4.4], ["Si", 23.11, -0.18, -5.21], ["Si", 11.35, 11.19, -0.12], ["Si", 19.24, 2.12, 0.29], ["Si", 21.18, 3.08, -5.1], ["Si", 15.12, 2.07, 0.17], ["Si", 15.2, 2.12, -4.35], ["Si", 17.1, 3.26, -5.24], ["Si", 22.84, -2.29, 0.02], ["Si", 13.48, 5.55, 0.35], ["Si", 13.4, 5.5, -4.35], ["Si", 15.36, 6.64, -5.28], ["Si", 21.13, 0.76, -0.12], ["Si", 11.42, 8.95, 0.61], ["Si", 19.31, -0.05, 5.36], ["Si", 21.23, 1.04, 4.39], ["Si", 19.23, 4.38, -0.32], ["Si", 25.29, -5.56, -0.06], ["Si", 17.32, 3.33, 5.4], ["Si", 19.25, 4.37, 4.43], ["Si", 5.83, -5.52, -0.45], ["Si", 25.08, -1.45, 0.15], ["Si", 15.41, 6.61, 5.42], ["Si", 5.87, -5.59, 4.42], ["Si", 3.99, -2.18, -0.54], ["Si", 23.02, 2.11, 0.39], ["Si", 23.16, 2.05, -4.27], ["Si", 13.6, -10.15, -5.31], ["Si", 17.31, 5.56, 0.4], ["Si", 17.23, 5.45, -4.33], ["Si", 19.24, 6.38, -5.32], ["Si", 13.46, -12.42, -0.3], ["Si", 15.37, 8.9, 0.4], ["Si", 15.39, 8.91, -4.35], ["Si", 13.77, -12.38, 4.25], ["Si", 11.72, -8.92, -0.28], ["Si", 1.99, -1.19, 0.23], ["Si", 9.73, -10.03, 5.21], ["Ca", 11.61, -6.78, -2.32], ["Ca", 9.66, -8.07, -7.48], ["Ca", 9.7, -5.58, 7.51], ["Ca", 7.78, -6.71, 2.34], ["Ca", 17.41, -10.19, -2.22], ["Ca", 5.85, -3.36, 2.33], ["Ca", 15.45, -6.79, -2.25], ["Ca", 3.9, 0.04, 2.19], ["Ca", 9.72, -3.45, -2.31], ["Ca", 15.52, -13.64, 2.16], ["Ca", 7.8, -0.05, -2.19], ["Ca", 13.5, -10.21, 2.27], ["Ca", 13.48, -5.49, 7.52], ["Ca", 11.68, -6.71, 2.51], ["Ca", 11.58, -2.22, 7.55], ["Ca", 9.68, -3.32, 2.35], ["Ca", 19.27, -6.76, -2.21], ["Ca", 7.76, 0.0, 2.32], ["Ca", 17.34, -3.41, -2.2], ["Ca", 15.43, -4.56, -7.43], ["Ca", 13.51, -3.41, -2.25], ["Ca", 11.55, -4.66, -7.53], ["Ca", 11.51, -0.06, -2.3], ["Ca", 17.45, -10.35, 2.24], ["Ca", 9.61, 3.38, -2.33], ["Ca", 15.94, -7.35, 3.86], ["Ca", 15.44, -2.24, 7.44], ["Ca", 13.52, -3.3, 2.31], ["Ca", 13.55, 1.11, 7.57], ["Ca", 11.61, 0.01, 2.33], ["Ca", 21.16, -3.46, -2.19], ["Ca", 9.7, 3.28, 2.27], ["Ca", 19.18, -0.07, -2.29], ["Ca", 17.07, -1.35, -7.5], ["Ca", 15.37, -0.11, -2.24], ["Ca", 13.4, -1.24, -7.42], ["Ca", 13.39, 3.25, -2.24], ["Ca", 19.36, -6.75, 2.24], ["Ca", 11.48, 6.65, -2.24], ["Ca", 17.37, -3.37, 2.31], ["Ca", 17.37, 1.09, 7.5], ["Ca", 15.48, -0.05, 2.24], ["Ca", 24.97, -3.47, -2.12], ["Ca", 13.47, 3.33, 2.33], ["Ca", 23.07, -0.22, -2.2], ["Ca", 11.63, 6.57, 2.33], ["Ca", 21.26, 3.17, -2.11], ["Ca", 19.1, 1.25, -6.03], ["Ca", 17.21, 3.24, -2.27], ["Ca", 15.32, 2.15, -7.37], ["Ca", 15.33, 6.63, -2.24], ["Ca", 21.22, -3.5, 2.29], ["Ca", 13.4, 10.03, -2.24], ["Ca", 19.26, -0.08, 2.26], ["Ca", 19.36, 4.34, 7.51], ["Ca", 17.25, 3.25, 2.25], ["Ca", 15.48, -13.55, -2.19], ["Ca", 15.39, 6.65, 2.37], ["Ca", 13.56, -10.17, -2.25], ["Ca", 13.43, 9.97, 2.42], ["Ca", 7.74, -6.76, -2.36], ["Ca", 25.0, -3.55, 2.3], ["Ca", 5.95, -3.31, -2.46], ["Ca", 23.15, -0.18, 2.24], ["Ca", 11.81, -8.87, 6.99], ["Ca", 21.07, 3.16, 2.31]]}, "notes_on_the_results": {"doubts": ["In r²SCAN, PBEsol and LDA the cells differ so much that the value is over 15% unsure.", "Above about 300 µΩ·cm, localisation and the functionals' too small gaps matter, so the true value may be far higher.", "The methods differ by over 30%."]}, "run_times": ["relaxations with the learned potential PET-MAD, and not DFT, 4 runs (186 to 198 atoms): 26 to 120 s each on 4 vCPUs (AMD EPYC, Intel Xeon).", "PBEsol relaxation, in VASP, 4 runs (186 to 198 atoms): 993 to 4,503 s each on 32 vCPUs (AMD EPYC, Intel Xeon).", "r²SCAN single point with optical matrix elements, in VASP, 6 runs (186 to 198 atoms): 2,147 to 3,941 s each on 32 vCPUs (AMD EPYC).", "PBEsol single point with optical matrix elements, in VASP, 6 runs (186 to 198 atoms): 995 to 1,804 s each on 32 vCPUs (AMD EPYC, Intel Xeon).", "LDA single point with optical matrix elements, in VASP, 6 runs (186 to 198 atoms): 1,051 to 2,015 s each on 32 vCPUs (AMD EPYC)."]}